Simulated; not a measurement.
{"series": "Crystals of Cd with 2 ligands bound by 1 I", "what_changes": "the ligands, or the crystal's form", "about": "These values are gathered from the members' own records, and the series may have further members that aren't given here. A pair of members is compared in the methods that have both. The methods disagree on it if two put it in opposite orders, each by more than any stated margin, and it's otherwise too close to tell if one is within that margin. Signs are counted likewise. A percentage is null where the mean size is within the margin. Agreement between methods doesn't show that they're right.", "quantities": [{"quantity": "the static energy of sublimation, in kJ/mol", "methods_and_checks": ["Plane-wave PAW DFT in VASP 6.6.1, at 520 eV, without spin–orbit coupling. rev-vdW-DF2 relaxed the crystal, with its cell and in its starting symmetry unless a mode at Γ proved clearly unstable, and the free molecule. r²SCAN-D4, r²SCAN+rVV10 and, in all but the dearest crystals, PBE0-D4 are single points on those structures. The compound is taken to stay this crystal and to evaporate whole: melting, other crystal forms, the loss of a ligand and decomposition weren't calculated, so a value doesn't show that it can be sublimed. In a check against measurements, rev-vdW-DF2 met our marks for enthalpies and temperatures, but missed our mark for changes between like compounds. They're mostly halides, carbonyls, cyclopentadienyls and β-diketonates, with no amide or alkoxide. Some vibrations, single points and gases' shapes were redone after its first scores. On 69 measured crystals the enthalpy's mean error was 13% in rev-vdW-DF2, 13% in r²SCAN-D4, 19% in r²SCAN+rVV10 and 11% in PBE0-D4, with biases of +8%, +3%, +17% and +3%. Part of that is the measurements', as two of one compound differ by 13% on average, in the 39 that have several. In rev-vdW-DF2 the change between 92 like pairs was off by 14 kJ/mol (81% of its mean size), with the right sign in 40 of the 53 changes of 10 kJ/mol or more. On 29, the kelvins at which a measured pressure is reached were off by 8%, 12%, 8% and 12%, in that order of methods, and the pressures by a mean 1.0, 1.6, 1.0 and 1.7 powers of ten. For the 16 metal-organics, hypothetical packings included, log10 of the calculated pressure over the measured one averaged +1.2, +1.9, +0.1 and +2.4, and 9 M(acac)3's entropies of sublimation were 12 to 20% too high, which r²SCAN+rVV10's high enthalpies offset. Hypothetical packings were off by 24% in 25 enthalpies and 15% in 6 temperatures, in rev-vdW-DF2. The worst temperature, ZrBr4's, was off by -44%."], "members": [{"member": "CdI2 in P-3m1, COD 1539851", "note": "Its crystal is joined without end, and has no separate molecules. The series' name and static energies go by its monomer. A second DFT program, our DFT code, repeated 44 early crystals' static energies on the same structures. It differed by a mean 1.5% in r²SCAN+rVV10, but was always lower in rev-vdW-DF2: by 4 to 7% for compounds with carbon, and by up to 18% for halides.", "rev-vdW-DF2": 137.5, "r²SCAN-D4": 140.8, "r²SCAN+rVV10": 154.1, "PBE0-D4": 161.2}, {"member": "CdI2 in P3m1, COD 1541746", "note": "Its crystal is joined without end, and has no separate molecules. The series' name and static energies go by its monomer. A second DFT program, our DFT code, repeated 44 early crystals' static energies on the same structures. It differed by a mean 1.5% in r²SCAN+rVV10, but was always lower in rev-vdW-DF2: by 4 to 7% for compounds with carbon, and by up to 18% for halides.", "rev-vdW-DF2": 137.7, "r²SCAN-D4": 140.9, "r²SCAN+rVV10": 154.2, "PBE0-D4": 161.5}, {"member": "CdI2 in P3m1, COD 2106203", "note": "Its crystal is joined without end, and has no separate molecules. The series' name and static energies go by its monomer. A second DFT program, our DFT code, repeated 44 early crystals' static energies on the same structures. It differed by a mean 1.5% in r²SCAN+rVV10, but was always lower in rev-vdW-DF2: by 4 to 7% for compounds with carbon, and by up to 18% for halides.", "rev-vdW-DF2": 137.7, "r²SCAN-D4": 140.9, "r²SCAN+rVV10": 154.3, "PBE0-D4": 161.4}, {"member": "CdI2 in P3m1, COD 2106204", "note": "Its crystal is joined without end, and has no separate molecules. The series' name and static energies go by its monomer. A second DFT program, our DFT code, repeated 44 early crystals' static energies on the same structures. It differed by a mean 1.5% in r²SCAN+rVV10, but was always lower in rev-vdW-DF2: by 4 to 7% for compounds with carbon, and by up to 18% for halides.", "rev-vdW-DF2": 137.7, "r²SCAN-D4": 140.9, "r²SCAN+rVV10": 154.3, "PBE0-D4": 161.4}, {"member": "CdI2 in P3m1, COD 2106205", "note": "Its crystal is joined without end, and has no separate molecules. The series' name and static energies go by its monomer. A second DFT program, our DFT code, repeated 44 early crystals' static energies on the same structures. It differed by a mean 1.5% in r²SCAN+rVV10, but was always lower in rev-vdW-DF2: by 4 to 7% for compounds with carbon, and by up to 18% for halides.", "rev-vdW-DF2": 137.7, "r²SCAN-D4": 140.9, "r²SCAN+rVV10": 154.2, "PBE0-D4": 161.4}], "agreement": {"margin": 2.0, "all methods": {"on_each_member's_sign": {"agree": 5, "disagree": 0}, "on_each_pair's_order": {"agree": 0, "disagree": 0, "too_close_to_tell": 10}}, "r²SCAN-D4 against rev-vdW-DF2": {"on_each_member's_sign": {"agree": 5, "disagree": 0}, "on_each_pair's_order": {"agree": 0, "disagree": 0, "too_close_to_tell": 10}, "mean_difference": 3.22, "mean_absolute_difference_as_percent_of_the_mean_size": 2.3, "mean_absolute_difference_in_changes_between_members_as_percent_of_their_mean_size": null}, "r²SCAN+rVV10 against rev-vdW-DF2": {"on_each_member's_sign": {"agree": 5, "disagree": 0}, "on_each_pair's_order": {"agree": 0, "disagree": 0, "too_close_to_tell": 10}, "mean_difference": 16.6, "mean_absolute_difference_as_percent_of_the_mean_size": 12.0, "mean_absolute_difference_in_changes_between_members_as_percent_of_their_mean_size": null}, "PBE0-D4 against rev-vdW-DF2": {"on_each_member's_sign": {"agree": 5, "disagree": 0}, "on_each_pair's_order": {"agree": 0, "disagree": 0, "too_close_to_tell": 10}, "mean_difference": 23.7, "mean_absolute_difference_as_percent_of_the_mean_size": 17.2, "mean_absolute_difference_in_changes_between_members_as_percent_of_their_mean_size": null}}}, {"quantity": "the temperature at which the crystal's vapour pressure is 133 Pa, in K", "methods_and_checks": ["Plane-wave PAW DFT in VASP 6.6.1, at 520 eV, without spin–orbit coupling. rev-vdW-DF2 relaxed the crystal, with its cell and in its starting symmetry unless a mode at Γ proved clearly unstable, and the free molecule. r²SCAN-D4, r²SCAN+rVV10 and, in all but the dearest crystals, PBE0-D4 are single points on those structures. The compound is taken to stay this crystal and to evaporate whole: melting, other crystal forms, the loss of a ligand and decomposition weren't calculated, so a value doesn't show that it can be sublimed. Every method shares rev-vdW-DF2's harmonic vibrations. The crystal has no thermal expansion or disorder, which overstates the entropy of sublimation and the pressure. The gas is ideal, with one conformer and any mirror image. Above its melting point the real pressure is the liquid's, which is lower. In a check against measurements, rev-vdW-DF2 met our marks for enthalpies and temperatures, but missed our mark for changes between like compounds. They're mostly halides, carbonyls, cyclopentadienyls and β-diketonates, with no amide or alkoxide. Some vibrations, single points and gases' shapes were redone after its first scores. On 69 measured crystals the enthalpy's mean error was 13% in rev-vdW-DF2, 13% in r²SCAN-D4, 19% in r²SCAN+rVV10 and 11% in PBE0-D4, with biases of +8%, +3%, +17% and +3%. Part of that is the measurements', as two of one compound differ by 13% on average, in the 39 that have several. In rev-vdW-DF2 the change between 92 like pairs was off by 14 kJ/mol (81% of its mean size), with the right sign in 40 of the 53 changes of 10 kJ/mol or more. On 29, the kelvins at which a measured pressure is reached were off by 8%, 12%, 8% and 12%, in that order of methods, and the pressures by a mean 1.0, 1.6, 1.0 and 1.7 powers of ten. For the 16 metal-organics, hypothetical packings included, log10 of the calculated pressure over the measured one averaged +1.2, +1.9, +0.1 and +2.4, and 9 M(acac)3's entropies of sublimation were 12 to 20% too high, which r²SCAN+rVV10's high enthalpies offset. Hypothetical packings were off by 24% in 25 enthalpies and 15% in 6 temperatures, in rev-vdW-DF2. The worst temperature, ZrBr4's, was off by -44%."], "members": [{"member": "CdI2 in P-3m1, COD 1539851", "note": "Its crystal is joined without end, and has no separate molecules. The series' name and static energies go by its monomer. A second DFT program, our DFT code, repeated 44 early crystals' static energies on the same structures. It differed by a mean 1.5% in r²SCAN+rVV10, but was always lower in rev-vdW-DF2: by 4 to 7% for compounds with carbon, and by up to 18% for halides.", "rev-vdW-DF2": 616.0, "r²SCAN-D4": 631.0, "r²SCAN+rVV10": 694.0, "PBE0-D4": 729.0}, {"member": "CdI2 in P3m1, COD 2106203", "note": "Its crystal is joined without end, and has no separate molecules. The series' name and static energies go by its monomer. A second DFT program, our DFT code, repeated 44 early crystals' static energies on the same structures. It differed by a mean 1.5% in r²SCAN+rVV10, but was always lower in rev-vdW-DF2: by 4 to 7% for compounds with carbon, and by up to 18% for halides.", "rev-vdW-DF2": 615.0, "r²SCAN-D4": 630.0, "r²SCAN+rVV10": 694.0, "PBE0-D4": 728.0}, {"member": "CdI2 in P3m1, COD 2106204", "note": "Its crystal is joined without end, and has no separate molecules. The series' name and static energies go by its monomer. A second DFT program, our DFT code, repeated 44 early crystals' static energies on the same structures. It differed by a mean 1.5% in r²SCAN+rVV10, but was always lower in rev-vdW-DF2: by 4 to 7% for compounds with carbon, and by up to 18% for halides.", "rev-vdW-DF2": 615.0, "r²SCAN-D4": 630.0, "r²SCAN+rVV10": 693.0, "PBE0-D4": 728.0}], "agreement": {"margin": 5.0, "all methods": {"on_each_member's_sign": {"agree": 3, "disagree": 0}, "on_each_pair's_order": {"agree": 0, "disagree": 0, "too_close_to_tell": 3}}, "r²SCAN-D4 against rev-vdW-DF2": {"on_each_member's_sign": {"agree": 3, "disagree": 0}, "on_each_pair's_order": {"agree": 0, "disagree": 0, "too_close_to_tell": 3}, "mean_difference": 15.0, "mean_absolute_difference_as_percent_of_the_mean_size": 2.4, "mean_absolute_difference_in_changes_between_members_as_percent_of_their_mean_size": null}, "r²SCAN+rVV10 against rev-vdW-DF2": {"on_each_member's_sign": {"agree": 3, "disagree": 0}, "on_each_pair's_order": {"agree": 0, "disagree": 0, "too_close_to_tell": 3}, "mean_difference": 78.3, "mean_absolute_difference_as_percent_of_the_mean_size": 12.7, "mean_absolute_difference_in_changes_between_members_as_percent_of_their_mean_size": null}, "PBE0-D4 against rev-vdW-DF2": {"on_each_member's_sign": {"agree": 3, "disagree": 0}, "on_each_pair's_order": {"agree": 0, "disagree": 0, "too_close_to_tell": 3}, "mean_difference": 113.0, "mean_absolute_difference_as_percent_of_the_mean_size": 18.4, "mean_absolute_difference_in_changes_between_members_as_percent_of_their_mean_size": null}}}]}